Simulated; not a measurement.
{"formula": "TlBeScS3", "space_group": "Cmcm", "property": "spin–orbit splittings at the band edges", "method": {"name": "r²SCAN with spin–orbit coupling", "program": "dft", "known_error": "In our tests on 11 semiconductors with no atom heavier than tellurium, r²SCAN's split-off energies were typically 5% under the measured ones (in Carrier and Wei, arXiv:cond-mat/0403409), while its gaps are usually too narrow, and its spin splittings have had only one test against measurement (Sakano et al., arXiv:1205.3005)."}, "notes": ["The bands, and so the gap, were made self-consistent with spin–orbit coupling, with no atom moved.", "The crystal has an inversion, which with time reversal keeps every level twofold, so no band's spins are split.", "Coordinates of k are in the reciprocal axes of the conventional cell.", "The remaining notes are on the crystal's structure and ground state.", "The gap in r²SCAN is typically 20 to 30% too narrow, by our tests."], "structure": {"cell": {"a": 3.669, "b": 14.32, "c": 9.867}, "sites": [["Tl", "4c", 0, 0.2538, 0.25], ["Be", "4c", 0, 0.5367, 0.25], ["Sc", "4a", 0, 0, 0], ["S", "4c", 0, 0.9482, 0.25], ["S", "8f", 0, 0.3848, 0.5713]], "relaxed_in": "r²SCAN", "starting_structure": "a calculated one from the Open Quantum Materials Database"}, "values": {"r²SCAN_gap_without_the_coupling_eV": 2.06, "r²SCAN_gap_with_the_coupling_eV": 2.02, "valence_top_at": "zone-boundary point k = (0, 1, 0)", "conduction_bottom_at": "near k = (0.53, 0, 0.25)", "valence_spin_splitting_meV": 0, "valence_spin_splitting_coefficient_α_eV_Å": 0, "conduction_spin_splitting_meV": 0, "conduction_spin_splitting_coefficient_α_eV_Å": 0}, "ground_state": {"method": "r²SCAN", "program": "dft", "energy_above_hull_meV_per_atom": 37, "magnetic_order": "none"}, "notes_on_the_results": {"notes": ["Without the coupling, neither edge is a threefold level that lies clear of the other bands, so no split-off energy is given."]}, "run_times": {"this_property": ["r²SCAN+SOC single point with band energies (12 atoms, 48 k-points, with a search for the band edges over many further k-points): 10 s on 16 vCPUs (Intel Xeon)."]}}